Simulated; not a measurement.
{"material": "amorphous W₅₅Mo₄₀N₅", "nominal_atomic_percent": {"Mo": 40.0, "N": 5.0, "W": 55.0}, "how_its_cells_were_made": "The learned potential PET-MAD-S 1.6 cooled 6 melts of about 100 atoms (starting temperature 4500 K) at 98 to 300 K/ps, with its pressure corrected to DFT's, to 45% of their starting temperature, and then to 300 K in a few ps. VASP, in r²SCAN at one k-point, without spin, then relaxed each glass's atoms and volume at 0 K. Springs keep nitrogen atoms from pairing while a cell is hot, so a real melt might lose that nitrogen as gas. So fast a quench leaves more disorder than a real glass has, and the composition may really crystallise or unmix.", "cell": "Number 3 of 5. One cell's values scatter about the glass's.", "atoms_in_the_cell": {"Mo": 40, "N": 6, "W": 55}, "structure": {"method": "A learned potential's quench, relaxed in r²SCAN by VASP.", "cubic_cell_side_angstrom": 11.682, "positions_angstrom": {"Mo": [[10.53, 7.58, 1.46], [2.67, 11.59, 9.21], [11.14, 1.22, 6.31], [7.59, 6.81, 4.75], [8.04, 2.52, 3.31], [0.35, 5.17, 1.37], [10.7, 2.91, 2.09], [10.4, 3.22, 4.82], [1.11, 2.13, 4.3], [1.8, 0.32, 11.54], [11.44, 9.83, 3.13], [0.55, 3.81, 7.06], [8.83, 8.23, 6.58], [11.39, 4.45, 9.8], [7.79, 7.16, 1.77], [2.42, 2.76, 1.96], [0.44, 2.62, 11.63], [8.66, 10.15, 2.42], [5.81, 11.64, 6.16], [6.47, 3.63, 7.5], [5.63, 8.48, 6.38], [1.5, 8.64, 8.55], [0.83, 4.64, 3.91], [3.72, 9.72, 11.54], [4.86, 4.33, 0.64], [9.75, 9.55, 0.12], [9.47, 2.37, 10.64], [1.17, 6.3, 6.4], [9.77, 5.04, 0.17], [0.97, 9.63, 0.88], [3.48, 4.41, 7.13], [3.45, 11.45, 2.15], [10.21, 0.64, 3.67], [4.62, 4.14, 9.68], [10.0, 9.23, 8.67], [5.52, 11.55, 9.36], [1.89, 5.77, 9.06], [6.62, 5.89, 11.33], [4.33, 10.09, 4.4], [9.93, 10.59, 5.54]], "N": [[8.35, 9.22, 10.32], [4.09, 1.54, 9.4], [7.44, 6.44, 9.35], [0.91, 5.81, 11.01], [8.34, 0.48, 2.94], [4.22, 3.95, 2.62]], "W": [[2.05, 7.29, 0.37], [4.49, 1.89, 7.47], [6.4, 9.0, 11.4], [8.07, 4.33, 9.7], [5.2, 7.53, 3.74], [7.22, 9.48, 4.59], [8.32, 1.51, 6.03], [0.61, 10.77, 7.36], [9.8, 0.27, 8.4], [7.08, 8.57, 8.8], [6.02, 4.91, 3.22], [2.04, 1.57, 6.78], [8.03, 4.28, 5.36], [8.88, 7.2, 10.56], [8.03, 11.27, 10.39], [2.41, 4.48, 11.39], [10.33, 5.85, 5.51], [9.32, 5.21, 3.02], [2.18, 8.8, 5.38], [6.4, 0.2, 3.4], [5.83, 11.58, 0.51], [0.77, 0.61, 2.15], [4.0, 1.64, 11.39], [2.34, 2.83, 9.26], [8.18, 5.98, 7.49], [9.66, 3.32, 7.74], [5.33, 2.19, 2.18], [3.51, 7.34, 7.38], [7.68, 3.94, 1.15], [0.26, 10.37, 10.06], [4.84, 7.18, 1.14], [3.42, 10.64, 6.96], [3.83, 1.0, 4.66], [0.66, 7.17, 3.48], [2.9, 8.67, 2.62], [3.47, 3.67, 4.61], [1.44, 11.2, 4.73], [7.48, 1.57, 8.5], [6.57, 2.37, 10.94], [7.77, 10.65, 7.3], [4.01, 6.91, 10.38], [9.63, 8.08, 3.86], [11.45, 7.43, 10.57], [5.7, 9.56, 2.15], [5.55, 5.54, 5.89], [3.0, 5.6, 2.35], [10.64, 0.3, 0.14], [11.4, 8.51, 6.04], [5.6, 6.21, 8.51], [8.16, 1.11, 0.98], [0.18, 1.54, 9.1], [5.96, 2.62, 5.02], [10.81, 6.46, 8.07], [4.5, 9.16, 9.03], [3.17, 6.39, 4.82]]}}, "density": {"method": "The volume that VASP's r²SCAN gave after the learned potential's quench.", "known_error": "Against 31 measured amorphous metals it was 3% high on average, and its root-mean-square error in a change was 9%.", "g_per_cm3": 14.6}, "resistivity": {"method": "Calculated by the Kubo–Greenwood formula, in r²SCAN without spin, by our plane-wave PAW DFT code, at 500 eV on a shifted 3×3×3 mesh. The formula's delta function is broadened to a half-width of 0.1 eV at 1/e of its height. The conductivity is averaged over the axes. The structure is VASP's relaxed one, with no thermal motion, so the temperature enters only by the Fermi function. Spin–orbit coupling, localisation beyond the cell, and a real sample's impurities, voids and surfaces are left out.", "known_error": "It narrowly missed our bar on 93 measured amorphous metals with under 40% of Mn, Fe and Co. It was about 10% low on average, and the root-mean-square error of the logarithm was 26% (32% among films), against 53% for one constant. By a split made afterwards, the 71 that are based on transition metals give 21% against 28%, with 83% of clearly different pairs in the right order, where our bar is 85%. All ten that measure over 300 µΩ cm came out at 0.4 to 0.7 of that. Only one of the 93 held nitrogen, and none was a boride or phosphide of an early transition metal.", "at_300_k_microohm_cm": 132.0, "at_other_broadenings_microohm_cm": {"0.05 eV": 131.0, "0.2 eV": 131.0, "0.4 eV": 124.0}, "notes_on_the_results": {"cautions": ["Among the checked alloys that were calculated at 100 to 200 µΩ cm, one constant did as well as this method (22%), so a small difference from another such alloy may not be real."]}}, "density_of_states": {"method": "Our sums over the same levels, in r²SCAN without spin, by our plane-wave PAW DFT code, each broadened by exp(−x²/s²) with s = 0.15 eV, and counting both spins.", "known_error": "It wasn't checked against measurements. A measured Sommerfeld coefficient is larger than the bare one, by the electrons' coupling to vibrations and spins.", "at_the_fermi_level_per_ev_and_atom": 0.68}, "run_times": ["r²SCAN ground state and Kubo–Greenwood sums in our DFT code (101 atoms): 298 s on 16 vCPUs (AMD EPYC)."]}